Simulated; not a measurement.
{"formula": "Sr2ErNpN4", "space_group": "P2/m", "property": "magnetic ground state among collinear orders", "method": {"name": "r²SCAN", "program": "our DFT code", "known_error": "On compounds of Ce, Yb and the actinides in our tests, it told rightly whether a magnet has a net moment or is an antiferromagnet in 29 of 41, and gave moments to 30 of 43 that have no magnetic order."}, "notes": ["The moments are spins alone, and a site's is that within a sphere whose radius is about 0.4 of its atom's shortest bond.", "A label such as N1 counts that element's sites, in the structure's order.", "Er is calculated as trivalent, with its 4f electrons held in the core, so their moment and levels are left out. Its PAW file is pslibrary's, regenerated with an added f projector that was set by agreement with VASP.", "A partly filled 5f shell has several states in r²SCAN, and a calculation can end in one that is up to 0.1 eV per atom above the lowest, with another gap and another ranking of the magnetic orders.", "The moments on neptunium are the spins alone, without the orbital moment, which opposes the spin and is usually as large or larger. The real moments on neptunium, and their order, may be quite different, or they may vanish.", "r²SCAN puts the filled 5f levels of neptunium too high and the empty ones too low, so the real gap may be much wider than r²SCAN's. Spin–orbit coupling, which is left out, splits the 5f bands of neptunium, and may change the band gap markedly."], "caution": "Some of these results are doubtful; see the notes after them.", "structure": {"cell": {"a": 6, "b": 3.58, "c": 6.269, "beta": 107.83}, "sites": [["Sr", "1a", 0, 0, 0], ["Sr", "1e", 0.5, 0.5, 0], ["Er", "1f", 0, 0.5, 0.5], ["Np", "1g", 0.5, 0, 0.5], ["N", "2m", 0.2598, 0, 0.6971], ["N", "2n", 0.2665, 0.5, 0.2901]], "relaxed_in": "r²SCAN", "starting_structure": "a calculated one from the Alexandria database"}, "values": {"magnetic_order_without_4f_moments": "antiferromagnetic", "kind_of_order_is_decided_in_this_method": false, "net_moment_without_4f_moments_μB_per_formula_unit": 0.0, "site_moments_without_4f_moments_μB": {"Np": [1.92, -1.92], "N1": [0.1, -0.1], "N2": [0.07, -0.07]}, "list_of_orders": [{"order": "the ground state's order (spins opposed in none of the Np–Np pairs at 3.58 Å, all at 6.00 Å and none at 6.27 Å)", "energy_meV_per_magnetic_atom": -1.0}, {"order": "spins opposed in none of the Np–Np pairs at 3.58 Å, none at 6.00 Å and all at 6.27 Å", "energy_meV_per_magnetic_atom": -0.6}, {"order": "spins opposed in none of the Np–Np pairs at 3.58 Å, half at 6.00 Å and none at 6.27 Å", "energy_meV_per_magnetic_atom": -0.5}, {"order": "spins opposed in none of the Np–Np pairs at 3.58 Å, none at 6.00 Å and half at 6.27 Å", "energy_meV_per_magnetic_atom": -0.3}, {"order": "parallel spins", "energy_meV_per_magnetic_atom": 0}, {"order": "spins opposed in all of the Np–Np pairs at 3.58 Å, none at 6.00 Å and all at 6.27 Å", "energy_meV_per_magnetic_atom": 27}]}, "ground_state": {"method": "r²SCAN", "program": "our DFT code", "energy_above_hull_meV_per_atom": 17}, "notes_on_the_results": {"notes": ["By their coarse meshes of k-points, the list's energies can be several meV off.", "The magnetic order is undecided, since the lowest states are too close to rank with confidence. One of them has a net moment of 2.0 μB per formula unit, and the values are for another. Spins are parallel out to 3.58 Å, and opposed in all of the Np–Np pairs at 6.00 Å and in none at 6.27 Å. The spins form alternating (100) layers, 5.7 Å apart.", "This is the lowest state found from 14 collinear starts. The list's distances and energies, per Np, are from rougher runs with fewer k-points, on the structure relaxed from parallel spins. With the full k-points, and relaxed only where that promised a gain, this state lies 0.9 meV per Np below parallel spins. Relaxing this order promised next to no gain, so its structure is the one to which the parallel start relaxed. The list leaves out further states, from +0.1 up.", "Its bands and formation energy have no values with spin–orbit coupling, since VASP, which has to add it for this crystal, doesn't find our DFT code's gap, or its lack of one."]}}